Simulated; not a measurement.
{"formula": "Sr5CaMg6", "space_group": "Immm", "property": "orbital make-up of the electronic states", "method": {"name": "r²SCAN, with Löwdin's projections of the states", "program": "our DFT code", "known_error": "In our tests on 61 crystals, our DFT code and VASP agreed within 0.05 eV on a centre and 1 point on a share nine times in ten, but another choice of orbitals often changes a share by 10 to 60% of itself, and typically moves a centre by 0.1 eV, or by 0.3 for an early metal's d and 0.7 for a metal's p."}, "notes": ["Our DFT code projects the states on free atoms' orbitals, made orthogonal by Löwdin's method, and our own script averages over energy, so counts and shares are approximate.", "Densities of states are of both spins, and are converged to about 5%, except beside narrow peaks and in dips. Those at the Fermi level are averaged over about 0.1 eV, so beside a steep edge they take in its tail.", "The empty d shells of Sr and Ca are projected on for the shares, and not for the counts.", "The d shells of Sr and Ca are wide enough to take in part of the neighbours' states, so their weight at the Fermi level can be too high."], "caution": "Some of these results are doubtful; see the notes after them.", "structure": {"cell": {"a": 5.874, "b": 8.345, "c": 17.628}, "sites": [["Sr", "2a", 0, 0, 0], ["Sr", "4i", 0, 0, 0.3284], ["Sr", "4j", 0.5, 0, 0.1644], ["Ca", "2d", 0.5, 0, 0.5], ["Mg", "4h", 0, 0.2299, 0.5], ["Mg", "8l", 0, 0.2602, 0.162]], "relaxed_in": "r²SCAN", "starting_structure": "a calculated one from the Alexandria database"}, "values": {"states_at_the_fermi_level_per_eV_per_atom": 0.84, "mean_states_per_eV_per_atom_in_ranges_from_the_fermi_level": {"−1.5 to 0 eV": 0.63, "−0.3 to 0 eV": 0.89, "0 to 0.3 eV": 0.8, "0 to 1.5 eV": 0.67}, "shares_at_the_fermi_level_percent": {"Sr 4d": 52, "Ca 3d": 7, "the rest": 41}, "states_at_the_fermi_level_per_eV_per_atom_of_its_element": {"Sr 4d": 1.06, "Ca 3d": 0.74}}, "ground_state": {"method": "r²SCAN", "program": "our DFT code", "energy_above_hull_meV_per_atom": 41, "magnetic_order": "none"}, "notes_on_the_results": {"notes": ["This analysis names no shell of its elements.", "Within 1.5 eV of the Fermi level the density of states, per eV and atom and averaged over about 0.1 eV, is highest (1.02) at −0.40 eV. It stays above half of that from −0.83 to +1.48 eV. Within 1.5 eV of the Fermi level it is lowest (0.32) at the lower end of that range.", "The rest of the states lies in shells that aren't named, such as most elements' outer s, or in no orbital, as between the atoms. At the Fermi level it is so large that the named shells are a poor description. Most metals' empty p shells aren't projected on, so their neighbours' counts and shares take in part of that weight."]}, "run_times": {"this_property": ["Our DFT code, r²SCAN single point with density of states (12 atoms, 7×7×7 k-mesh, 12×12×12 k-mesh for the density of states): 78 s on 16 vCPUs (AMD EPYC)."]}}